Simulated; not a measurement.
{"formula": "Sn2TeSe6", "space_group": "C2/m", "property": "point defect", "of": {"defect": "F on Se's site", "site": ["Se", "4i", 0.1725, 0, 0.0898]}, "method": {"name": "HSE06 supercell at one k-point, with the atoms held where r²SCAN+rVV10 left them after a search in PBEsol, and corrected for its size", "program": "VASP 6.6.1, with our DFT code for the band gap and the permittivities, and pydefect 0.10.1 for the correction"}, "notes": ["Only the nearest neighbours are listed, so longer bonds may be left out.", "A shallow level's depth isn't the hybrid's own, since the model takes its mass and permittivity from the study in r²SCAN."], "caution": "Some of these results are doubtful; see the notes after them.", "structure": {"cell": {"a": 16.674, "b": 3.864, "c": 7.734, "beta": 103.06}, "sites": [["Sn", "4i", 0.3327, 0, 0.6649], ["Te", "2a", 0, 0, 0], ["Se", "4i", 0.1725, 0, 0.0898], ["Se", "4i", 0.166, 0, 0.5824], ["Se", "4i", 0.5002, 0, 0.7376]], "relaxed_in": "r²SCAN+rVV10", "starting_structure": "a calculated one from the Alexandria database"}, "values": {"host_band_gap_eV": 0.59, "stable_charges": [1, 0], "further_charges_may_be_stable": true, "transition_levels": [{"charges": "+1/0", "above_valence_band_eV": 0.59, "below_conduction_band_eV": 0.0, "kind": "shallow donor"}]}, "ground_state": {"method": "r²SCAN+rVV10", "program": "our DFT code", "energy_above_hull_meV_per_atom": 8, "magnetic_order": "none"}, "notes_on_the_results": {"notes": ["Charges from +1 to −1 were calculated, in a supercell of 54 atoms whose images lie 11.6 Å apart. There, at one mean-value k-point, away from Γ, VASP relaxed twelve defect structures with PBEsol, and then, with r²SCAN+rVV10, the best at each charge that the defect held. A relaxation stops, often at its first step in the second functional, once it is predicted to gain under 4 meV more in the first or 8 meV in the second, and that gain is counted. One that runs out of steps may have up to 50 meV left. The size correction (after Kumagai and Oba) uses a static permittivity of 9 to 66 by axis. Of three sites it is on the one that is lowest at a charge of +1, by 0.07 and 0.20 eV in PBEsol. Its other charges were started only there, and on another site its levels may differ.", "VASP then ran HSE06 on two of the defect's structures and on the perfect cell, with the atoms held. Those are the states that were stable in r²SCAN or might become so, and the hybrid hasn't tested any other charge. The valence-band top is the perfect cell's highest level, moved by r²SCAN's step from its k-point to the true top, and the gap of 0.6 eV is HSE06's by our DFT code. These values leave out spin–orbit coupling, which hardly changes the ground state's gap.", "As the Fermi level rises through the gap, the defect's charge goes from +1 to 0. (+1/0) is shallow: no deeper state of its electron was found, and a hydrogen-like model with a calculated band mass of 0.36 free-electron masses binds it by under 0.01 eV. No negative state was found to be stable in the gap.", "Counting from the valence-band top, the study from r²SCAN+rVV10's energies, in the same gap, has (+1/0) shallow, under 0.01 eV from the conduction-band bottom by a hydrogen-like model.", "At a charge of +1, it has 2 Sn at 2.27 Å and 1 Te at 2.81 Å, where Se had 2 Sn at 2.72 Å and 1 Te at 2.80 Å, and lies 0.9 Å off the site.", "In HSE06 some of the charge is in a band at a charge of 0, so that state is left out.", "At a charge of −1 the extra electrons spread widely from each of the search's usual starting structures that settled in PBEsol, whose conduction band lies too low. So four distorted starting structures were relaxed again at a k-point where that band lies 0.40 eV higher. None gave a settled structure with those electrons localised in the gap. A DX centre isn't ruled out.", "These further numbers aren't settled. A state at a charge of 0 isn't counted, since some of the charge is in a band. If it is counted, then by HSE06's own states, at +1 and 0, (+1/0) lies 0.36 eV inside the conduction band. The energy of so spread an electron depends on the cell. At its one k-point, the perfect crystal's lowest empty level lies 0.50 eV above the conduction-band bottom, and the electron gains up to 0.09 eV by exchange with itself.", "The remaining notes are on the crystal's structure and ground state.", "In r²SCAN+rVV10, a gap as narrow as this crystal's is often half the real one, or less."], "on_the_method": {"known_error": "Twenty donors' levels were 0.13 eV from measured ones on average, but the eight deeper than 0.1 eV were 0.3 off and the worst 1.2."}}, "run_times": {"this_property": ["Our DFT code, r²SCAN single point, 2 runs (9 atoms): 8 s (36 k-points) and 15 s (160 k-points) on 4 vCPUs (AMD EPYC).", "Our DFT code, r²SCAN single point with band energies (9 atoms, 96 k-points, bands at 170 k-points): 19 s on 16 vCPUs (AMD EPYC).", "Our DFT code, r²SCAN single point with band energies (9 atoms, 96 k-points, bands at 53 k-points): 19 s on 4 vCPUs (AMD EPYC).", "Our DFT code, HSE06 single point with band energies (9 atoms, 80 k-points, bands at 6 k-points): 4.0 min on 16 vCPUs (Intel Xeon).", "Our DFT code, r²SCAN single point with band energies (9 atoms, 96 k-points, bands at 4 k-points): 20 s on 4 vCPUs (Intel Xeon).", "Our DFT code, r²SCAN DFPT Γ-point phonons, permittivity and Born charges with their ground state (9 atoms, 96 k-points, 288-point k-mesh for the density and further k-points of its own for the field's response): 4.3 min on 16 vCPUs (Intel Xeon).", "pydefect, finite-size charge corrections, 12 runs: 2 to 3 s each on 4 vCPUs, summing to 25 s.", "Its runs, timed or not, include those on the perfect crystal, and the semilocal search for the defect's structures."]}}